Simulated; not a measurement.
{"formula": "ScSnF7", "space_group": "P2_1", "property": "piezoelectric response", "method": {"name": "r²SCAN, from the Berry phases and stresses of strained cells, the Born charges and the vibrations at Γ, at 0 K", "program": "dft", "known_error": "In our tests of r²SCAN on three crystals like wurtzite, d₃₃ was 2 to 20% from the measured one, and a soft crystal's coefficients, or those whose electrons' and atoms' parts largely cancel, can be much further off."}, "notes": ["The coefficients are the independent ones of one domain, in Voigt's notation, with x along a and y in the plane of a and b. e is for a held strain, and d for a free crystal. Both change sign in the inverted crystal.", "The values leave out spin–orbit coupling.", "The remaining notes are on the crystal's structure and ground state.", "The gap of a halide in r²SCAN is typically 25 to 35% too narrow, by our tests."], "caution": "Some of these results are doubtful; see the notes after them.", "values": {"largest_longitudinal_e_C_per_m2": 0.37, "largest_longitudinal_d_pC_per_N": null, "largest_shear_d_pC_per_N": null, "size_of_hydrostatic_d_pC_per_N": null, "largest_longitudinal_g_mV_m_per_N": null, "largest_thickness_coupling_k2_percent": null, "largest_shear_thickness_coupling_k2_percent": null, "largest_clamped_film_e31f_C_per_m2": 0.4, "largest_harvesting_figure_GPa": null, "e_C_per_m2": {"e14": -0.02, "e16": 0.05, "e21": -0.35, "e22": -0.37, "e23": -0.24, "e25": -0.07, "e34": 0.04, "e36": -0.11}, "d_pC_per_N": null, "elastic_constants_GPa": {"C11": 68.4, "C12": 16.2, "C13": 20.0, "C22": 69.4, "C23": 21.4, "C33": 115, "C44": 39.4, "C55": 23.6, "C66": 92.1, "C15": 0.8, "C25": -4.6, "C35": -10.4, "C46": 8.6}}, "structure": {"cell": {"a": 5.666, "b": 5.449, "c": 7.939, "beta": 104.25}, "sites": [["Sc", "2a", 0.1457, 0, 0.1868], ["Sn", "2a", 0.3229, -0.0012, 0.7289], ["F", "2a", 0.0205, 0.2567, 1.0009], ["F", "2a", 0.0421, 0.7745, 0.7009], ["F", "2a", 0.1199, 0.2972, 0.7126], ["F", "2a", 0.2743, 0.9902, 0.4772], ["F", "2a", 0.3831, 0.9777, 0.9811], ["F", "2a", 0.3828, 0.7041, 0.2529], ["F", "2a", 0.4529, 0.2168, 0.2626]], "relaxed_in": "r²SCAN", "starting_structure": "a guess, made by putting other elements into another crystal's structure, and relaxing or resizing it with learned potentials"}, "ground_state": {"method": "r²SCAN", "program": "dft", "energy_above_hull_meV_per_atom": 5, "magnetic_order": "none"}, "notes_on_the_results": {"notes": ["Strain coefficients, for a free crystal, as calculated but too unsure to count: d₁₄ = −0.6, d₁₆ = 0.6, d₂₁ = −3.8, d₂₂ = −4.3, d₂₃ = −1.0, d₂₅ = −4.1, d₃₄ = 1.4 and d₃₆ = −1.3 pC/N.", "The longitudinal e is largest in size along b, at −0.37 C/m². Of that, 0.00 comes from the electrons with the atoms held, and −0.37 from the atoms' shifts, to which the vibration at 81 cm⁻¹ (99% F, by kinetic energy) gives −0.41.", "The coupling k² of a plate's longitudinal thickness vibration is too unsure to count as a result, since a strain or a vibration is so soft that a small error in its stiffness would change it by more than a quarter. A shear thickness vibration's k² is too unsure to count as a result, since a small error in the forces would change it by more than a quarter.", "In a film that its substrate holds in the plane, the transverse coefficient e₃₁,f, which is the charge on its faces for a stretch in the plane, is up to 0.40 C/m² in size, with the film's normal along (x, y, z) = (0.62, 0.79, 0.00). With that normal, e₃₁,f is −0.40 C/m² for a stretch along (x, y, z) = (0.77, −0.60, 0.23), against −0.14 for one across that. Of the −0.40, 0.00 comes from the electrons with the atoms held, and −0.40 from the atoms' shifts, to which the vibration at 81 cm⁻¹ (99% F, by kinetic energy) gives −0.37. Its square over the permittivity is too unsure to count as a result, since a small error in the forces would change that by more than a quarter.", "The strain coefficients d are too unsure to count one by one, since together they would change by more than a quarter with C₁₁, C₂₂, … C₆₆ each 1 GPa stiffer and the vibrations stiffer by their likely error. Most of that change comes from the vibrations, the lowest of which is at 40 cm⁻¹. So stiffened, the largest longitudinal d would be 2.8 pC/N, a plate's largest voltage coefficient g would be 38.5 mV m/N and the largest shear coefficient would be 2.7 pC/N. The hydrostatic coefficient is too unsure to count as a result, since a small error in the forces would change it by more than a quarter. For a field along the polar axis, in whichever sense gives the larger result, the least of the three principal strain coefficients is −0.1 pC/N. That is no further from zero than its error of 0.8 pC/N, so its sign isn't settled.", "Those oversensitive figures came out as follows: the longitudinal k² 2.6%, the shear k² 1.6%, e₃₁,f²/ε 2.2 GPa, the largest longitudinal d 4.3 pC/N, a plate's largest g 57.8 mV m/N, the largest shear coefficient 4.9 pC/N and the hydrostatic coefficient 9.1 pC/N.", "The remaining notes are on the crystal's structure and ground state.", "The crystal lies 5 meV per atom above another structure of this formula, one built by analogy with a form of SmSnF₇, in space group P2_1/c."]}, "run_times": {"this_property": ["r²SCAN DFPT Γ-point phonons, permittivity and Born charges with their ground state (18 atoms, 36 k-points, further k-points of its own for the field's response): 49 s on 16 vCPUs (Intel Xeon).", "r²SCAN single point with Berry-phase polarisation, 5 runs (18 atoms, 100 k-points): 24 to 29 s each on 4 vCPUs (Intel Xeon), summing to 2.1 min.", "r²SCAN single point with Berry-phase polarisation, 4 runs (18 atoms, 100 k-points): 19 to 26 s each on 16 vCPUs (Intel Xeon), summing to 90 s.", "Together these used 46 vCPU-minutes."]}}